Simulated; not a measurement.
{"material": "amorphous Ta₀.₉Al₀.₁O₂.₄ on GaAs", "family": "amorphous insulators on silicon, germanium and other cubic channels", "design": {"channel": "GaAs", "host": "Ta", "guest": "Al", "share": 0.1, "nitrogen": 0}, "what": "one cell of amorphous Ta₀.₉Al₀.₁O₂.₄", "formula": "Al3Ta27O72", "method": "Quenched from the melt with the learned potential PET-MAD, which also gave the vibrations, and relaxed with its cell in r²SCAN (our DFT code). The gap with vibrations is from one snapshot, so its difference from the gap at rest is noisy. A gap is at Γ. It passes over one filled level for every 20 anions, and up to as many empty ones that are spread over fewer than ten atoms. The optical permittivity is from r²SCAN in VASP.", "check_against_measurements": {"summary": "This method failed its check, against internal photoemission from one group on 12 channels and photoemission from seven groups on silicon. Between channels, a change in the insulator's conduction edge over the channel's valence edge was 0.68 eV off (root mean square), where 0.5 was allowed and predicting no change gives 0.70. A change of insulator was 0.69 eV off for electrons, against 0.64, and 0.87 for holes, against 0.92. Without silica, both were about twice as far off as predicting no change. Against internal photoemission, the conduction edges of insulators other than silica lay 0.5 eV too low on silicon, on average, and 0.5 eV too high on germanium. Barriers for holes were 0.7 eV too high on average, and Al₂O₃'s and HfO₂'s on silicon 0.9 to 2.3 eV too high. Nine of the alloy channels weren't compared, SiGe among them. The channel's gap, which the barrier for electrons subtracts, is unchecked, as are the density, the permittivity and the bonds.", "properties": {}}, "caveats": ["By our own rule, a cell is partly crystallised if its cations' strongest Bragg peak is over half a perfect crystal's. Glassy ones have 0.15 to 0.4 of it, and some lie between.", "The hybrid's gaps of these glasses can miss those of real films by about 2 eV either way. Silica's is 9.9 eV against a measured 8.9 (Afanas'ev and Stesmans, 2000)."], "quench_ps": 13.8, "partly_crystallised": false, "density_g_cm3": 6.519, "optical_permittivity_zz": 3.837, "gap_ev": {"r2scan": 3.938, "hse06": 4.848, "dielectric_dependent_pbe0": 5.715, "dielectric_dependent_pbe0_with_vibrations": 5.714}, "cations": {"Al": {"anions_around": 4.0, "median_bond_angstrom": 1.756}, "Ta": {"anions_around": 5.519, "median_bond_angstrom": 1.952}}, "largest_force_left_ev_angstrom": 0.041, "structure_from_learned_potential": {"lattice_angstrom": [[11.589, 0.0, 0.0], [0.0, 11.589, 0.0], [0.0, 0.0, 11.589]], "sites_fractional": [["O", 0.7381, 0.7549, 0.1447], ["Ta", 0.4228, 0.1163, 0.6606], ["Ta", 0.6388, 0.4927, 0.3829], ["Ta", 0.0346, 0.5575, 0.0402], ["O", 0.0622, 0.2434, 0.9088], ["O", 0.2988, 0.4227, 0.2072], ["O", 0.3197, 0.6128, 0.0864], ["Ta", 0.2143, 0.7118, 0.4842], ["Ta", 0.6424, 0.8864, 0.1636], ["O", 0.8877, 0.5743, 0.1098], ["O", 0.3095, 0.9825, 0.6245], ["O", 0.9577, 0.4632, 0.9221], ["Ta", 0.7976, 0.7643, 0.6965], ["Ta", 0.1534, 0.2994, 0.5707], ["O", 0.9425, 0.148, 0.2539], ["O", 0.2109, 0.0996, 0.8166], ["O", 0.473, 0.5813, 0.6981], ["O", 0.6222, 0.1031, 0.3713], ["Ta", 0.5719, 0.9281, 0.8449], ["O", 0.4439, 0.0202, 0.8006], ["Ta", 0.7852, 0.8573, 0.4443], ["Al", 0.1817, 0.0, 0.7071], ["O", 0.315, 0.3051, 0.9507], ["O", 0.722, 0.4462, 0.5265], ["O", 0.3004, 0.0711, 0.0376], ["O", 0.8659, 0.6283, 0.5789], ["O", 0.6433, 0.8841, 0.3468], ["O", 0.5216, 0.2291, 0.7194], ["O", 0.4907, 0.3803, 0.0784], ["Ta", 0.3785, 0.7621, 0.0947], ["O", 0.8622, 0.4094, 0.6957], ["O", 0.0945, 0.3689, 0.7105], ["Ta", 0.5168, 0.7101, 0.5824], ["O", 0.7558, 0.0012, 0.1788], ["O", 0.8425, 0.2378, 0.8369], ["O", 0.202, 0.4204, 0.4744], ["O", 0.1406, 0.2053, 0.1119], ["Ta", 0.8505, 0.306, 0.5391], ["O", 0.8668, 0.8696, 0.5877], ["O", 0.7153, 0.8691, 0.7831], ["O", 0.74, 0.2243, 0.6313], ["O", 0.3933, 0.116, 0.4858], ["Ta", 0.9234, 0.5863, 0.4329], ["O", 0.9896, 0.2339, 0.5724], ["O", 0.2007, 0.0592, 0.2827], ["O", 0.2541, 0.6554, 0.8059], ["Ta", 0.7752, 0.1231, 0.2946], ["O", 0.1155, 0.0316, 0.5738], ["O", 0.0762, 0.6816, 0.9502], ["Al", 0.7758, 0.5214, 0.6489], ["O", 0.6113, 0.9007, 0.9966], ["O", 0.4861, 0.8415, 0.495], ["Ta", 0.5179, 0.9951, 0.4371], ["O", 0.5533, 0.0326, 0.5948], ["O", 0.5045, 0.989, 0.1677], ["O", 0.4153, 0.194, 0.218], ["O", 0.4209, 0.7863, 0.9395], ["O", 0.0816, 0.6143, 0.4064], ["O", 0.9505, 0.4355, 0.4829], ["Ta", 0.099, 0.7281, 0.7814], ["O", 0.8773, 0.7498, 0.3755], ["O", 0.1313, 0.8798, 0.7838], ["O", 0.663, 0.4335, 0.2159], ["O", 0.6546, 0.0756, 0.843], ["O", 0.5077, 0.7874, 0.7464], ["Ta", 0.5438, 0.2988, 0.2169], ["Ta", 0.3525, 0.0372, 0.1897], ["Ta", 0.0941, 0.1961, 0.2644], ["O", 0.8115, 0.5327, 0.3277], ["O", 0.6811, 0.7702, 0.5567], ["O", 0.7096, 0.6256, 0.7313], ["Ta", 0.7307, 0.5896, 0.1619], ["O", 0.1986, 0.8632, 0.4391], ["O", 0.4392, 0.5226, 0.9219], ["Ta", 0.1889, 0.4922, 0.3141], ["O", 0.1691, 0.4592, 0.0039], ["Ta", 0.2109, 0.1833, 0.9547], ["O", 0.2862, 0.6193, 0.3632], ["O", 0.6401, 0.3539, 0.8736], ["Ta", 0.236, 0.0324, 0.4631], ["O", 0.672, 0.2111, 0.186], ["O", 0.283, 0.2288, 0.6347], ["Ta", 0.4118, 0.6562, 0.8216], ["O", 0.1051, 0.5652, 0.1905], ["O", 0.6538, 0.5591, 0.0245], ["O", 0.1155, 0.6952, 0.622], ["O", 0.6277, 0.6276, 0.2924], ["O", 0.2865, 0.877, 0.1509], ["O", 0.9349, 0.7282, 0.7793], ["Ta", 0.3229, 0.4482, 0.0473], ["O", 0.5445, 0.5836, 0.4849], ["O", 0.3782, 0.969, 0.3493], ["O", 0.5109, 0.7657, 0.1744], ["Ta", 0.6819, 0.2232, 0.7856], ["Ta", 0.9689, 0.3406, 0.8197], ["Al", 0.5729, 0.4493, 0.964], ["O", 0.0877, 0.3559, 0.2898], ["O", 0.3434, 0.7058, 0.5743], ["O", 0.8289, 0.008, 0.4031], ["O", 0.8, 0.2599, 0.3929], ["O", 0.5294, 0.3664, 0.366], ["O", 0.162, 0.1909, 0.4317]]}, "structure_after_r2scan": {"lattice_angstrom": [[11.585, -0.096, 0.004], [-0.096, 11.66, 0.07], [0.004, 0.07, 11.54]], "sites_fractional": [["O", 0.7385, 0.7574, 0.1449], ["Ta", 0.4227, 0.1141, 0.6611], ["Ta", 0.6392, 0.4911, 0.3829], ["Ta", 0.0347, 0.5565, 0.0395], ["O", 0.0621, 0.2415, 0.9094], ["O", 0.3008, 0.4266, 0.2094], ["O", 0.32, 0.6144, 0.0818], ["Ta", 0.2129, 0.7144, 0.4818], ["Ta", 0.6424, 0.8866, 0.1645], ["O", 0.8877, 0.5759, 0.1083], ["O", 0.3068, 0.982, 0.6263], ["O", 0.9591, 0.4611, 0.9222], ["Ta", 0.7959, 0.7626, 0.6973], ["Ta", 0.1546, 0.2996, 0.571], ["O", 0.9424, 0.1504, 0.2521], ["O", 0.2127, 0.1021, 0.8161], ["O", 0.4667, 0.5816, 0.6983], ["O", 0.6238, 0.0999, 0.3708], ["Ta", 0.5719, 0.9255, 0.8444], ["O", 0.4439, 0.0156, 0.8005], ["Ta", 0.7863, 0.8559, 0.4429], ["Al", 0.1803, 0.0018, 0.7092], ["O", 0.3156, 0.3086, 0.9495], ["O", 0.7226, 0.4455, 0.5267], ["O", 0.3008, 0.0736, 0.0373], ["O", 0.8652, 0.628, 0.5793], ["O", 0.6432, 0.8823, 0.3461], ["O", 0.5212, 0.2266, 0.7207], ["O", 0.4902, 0.381, 0.0795], ["Ta", 0.3786, 0.7634, 0.0935], ["O", 0.8635, 0.4096, 0.6968], ["O", 0.0961, 0.3664, 0.7105], ["Ta", 0.5161, 0.7056, 0.5816], ["O", 0.7547, 0.004, 0.177], ["O", 0.8414, 0.2372, 0.8415], ["O", 0.2041, 0.422, 0.4748], ["O", 0.145, 0.2093, 0.1126], ["Ta", 0.8508, 0.3068, 0.5394], ["O", 0.8673, 0.867, 0.5869], ["O", 0.7155, 0.8677, 0.7827], ["O", 0.7392, 0.226, 0.6347], ["O", 0.3923, 0.1145, 0.4857], ["Ta", 0.9225, 0.5881, 0.4329], ["O", 0.9889, 0.2343, 0.5712], ["O", 0.201, 0.0605, 0.2828], ["O", 0.2534, 0.6599, 0.8069], ["Ta", 0.7751, 0.1235, 0.2936], ["O", 0.1139, 0.0328, 0.5754], ["O", 0.0775, 0.6818, 0.9509], ["Al", 0.7761, 0.5198, 0.6499], ["O", 0.613, 0.9001, 0.9966], ["O", 0.4869, 0.8398, 0.4954], ["Ta", 0.517, 0.9916, 0.4367], ["O", 0.5514, 0.0324, 0.5944], ["O", 0.503, 0.9854, 0.1684], ["O", 0.418, 0.191, 0.2181], ["O", 0.4241, 0.7896, 0.9376], ["O", 0.0817, 0.6144, 0.4071], ["O", 0.9493, 0.4379, 0.4841], ["Ta", 0.0979, 0.7299, 0.7814], ["O", 0.877, 0.7493, 0.374], ["O", 0.1295, 0.881, 0.7863], ["O", 0.6622, 0.4353, 0.2151], ["O", 0.6537, 0.0743, 0.8439], ["O", 0.5088, 0.7845, 0.7439], ["Ta", 0.5446, 0.2985, 0.2174], ["Ta", 0.3516, 0.0357, 0.1894], ["Ta", 0.0947, 0.1977, 0.2646], ["O", 0.8121, 0.5324, 0.3265], ["O", 0.6807, 0.7689, 0.5561], ["O", 0.7067, 0.6224, 0.7297], ["Ta", 0.7313, 0.5925, 0.1605], ["O", 0.1963, 0.8654, 0.4398], ["O", 0.4408, 0.5229, 0.9221], ["Ta", 0.1903, 0.4944, 0.3146], ["O", 0.1687, 0.4587, 0.006], ["Ta", 0.2123, 0.1857, 0.9547], ["O", 0.2846, 0.6249, 0.358], ["O", 0.6388, 0.3531, 0.8761], ["Ta", 0.2352, 0.0346, 0.4642], ["O", 0.6741, 0.2142, 0.1862], ["O", 0.2829, 0.2281, 0.6329], ["Ta", 0.4109, 0.6575, 0.823], ["O", 0.1038, 0.563, 0.1913], ["O", 0.6556, 0.5605, 0.0222], ["O", 0.1153, 0.698, 0.6215], ["O", 0.6302, 0.6271, 0.2933], ["O", 0.2868, 0.8762, 0.1503], ["O", 0.9332, 0.7266, 0.7802], ["Ta", 0.3228, 0.4498, 0.0472], ["O", 0.5449, 0.5812, 0.4851], ["O", 0.3759, 0.9689, 0.3509], ["O", 0.5113, 0.7627, 0.1728], ["Ta", 0.6807, 0.2232, 0.789], ["Ta", 0.9691, 0.3389, 0.8211], ["Al", 0.5729, 0.4499, 0.9642], ["O", 0.0894, 0.3552, 0.2907], ["O", 0.3433, 0.7037, 0.5695], ["O", 0.8301, 0.0067, 0.4011], ["O", 0.7999, 0.2582, 0.3941], ["O", 0.5297, 0.3639, 0.3669], ["O", 0.1633, 0.1913, 0.4314]]}, "run_times": ["r²SCAN and HSE06 on the channel's crystal in our DFT code (8 atoms): 46 s on 16 vCPUs (Intel Xeon).", "melt, quench and vibrations of the glass with PET-MAD, 6 runs (102 atoms): 797 to 1,451 s each on 4 vCPUs (AMD EPYC, Intel Xeon).", "r²SCAN relaxation of the glass in our DFT code, 6 runs (102 atoms): 92 to 294 s each on 16 vCPUs (AMD EPYC).", "levels of the glass in our DFT code, once with HSE06 and twice with dielectric-dependent PBE0, 6 runs (102 atoms): 207 to 438 s each on 16 vCPUs (AMD EPYC, Intel Xeon).", "melt and quench of the insulator on the channel with PET-MAD, 10 runs (229 atoms): 661 to 1,435 s each on 16 vCPUs (AMD EPYC, Intel Xeon).", "r²SCAN relaxation of the stack in our DFT code, 10 runs (229 atoms): 190 to 694 s each on 16 vCPUs (AMD EPYC, Intel Xeon)."]}